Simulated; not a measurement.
{"material": "amorphous Ta₇₀Si₂₀Ti₁₀ oxide", "family": "optical oxide films and glasses", "design": {"base": "Ta", "second": "Si", "second_percent": 20, "third": "Ti", "third_percent": 10, "fourth": null, "fourth_percent": 0}, "nominal_atomic_percent": {"O": 70.15, "Si": 5.97, "Ta": 20.9, "Ti": 2.99}, "method": "One cell of this glass, which learned potentials quenched from the melt and DFT then relaxed. One cell's values scatter about the glass's. Springs kept the hot anions from pairing. So fast a quench leaves more disorder than a real glass has, and the composition may really crystallise or unmix. VASP then calculated the cells in r²SCAN+rVV10 at one k-point, without spin. A cell counts as relaxed if no force is over 0.15 eV/Å. A learned potential proposes how the ions follow a strain or a field, and directions in which it slides are pinned. That can leave one cell's modulus a fifth too high. The moduli are Voigt's averages, an upper bound. Neighbours are counted within 1.32 times the cation's usual distance to its three nearest anions, and their means are over the cations. The mean bond length averages each kind of bond's median. The formation energy is from the elements' crystals and molecules, whose runs had their own cutoff and k-meshes, with no correction. The electrons' responses are plain r²SCAN's. The spectrum is of independent electrons on a finer mesh, with the empty bands raised by HSE06's shift. Tauc's line is fitted where α is 30,000 to 200,000 per cm, and no gap is given where it ends well below the cells' lowest transitions. The index is at 633 nm, from ε∞ in a finite field, with that spectrum's dispersion.", "check_against_measurements": {"summary": "Against measurements on dense films and bulk glasses of oxides and oxynitrides, this method's mean error, and its root-mean-square error in a change, were: density 1% low and 5% (45 cases); Young's modulus 18% low and 21% (29 cases); index 1% high and 3% (34 cases); dielectric constant κ 3% low and 37% (76 cases); Tauc gap 13% low and 23% (31 cases, and 1 with no value). Over amorphous materials of all sorts, they were 1% high and 2% for 50 bond lengths, and 1% high and 13% for 53 coordination numbers. No formation energy or thermal conductivity was compared.", "properties": {"density": {"bar": "met", "least_change_taken_as_resolved": "12%"}, "Young's modulus": {"bar": "missed, with an error in a change of 21% (23% among films), against a bar of 11% and 64% for predicting no change", "least_change_taken_as_resolved": "26%"}, "refractive index": {"bar": "missed, with an error in a change of 4.1% among films, against a bar of 3.5% and 19% for predicting no change", "least_change_taken_as_resolved": "7%"}, "dielectric constant κ": {"bar": "missed, with an error in a change of 37% (45% among films), against a bar of 15% and 90% for predicting no change", "least_change_taken_as_resolved": "57%"}, "Tauc gap": {"bar": "missed, with an error in a change of 23%, against a bar of 9% and 39% for predicting no change", "least_change_taken_as_resolved": "26%"}, "mean bond length": {"bar": "missed, with an error in a change of 2.7% among films, against a bar of 2% and 22% for predicting no change", "least_change_taken_as_resolved": "4%"}, "mean coordination number": {"bar": "missed, with an error in a change of 13% (15% among films), against a bar of 10% and 69% for predicting no change", "least_change_taken_as_resolved": "17%"}}}, "atoms_in_the_cell": {"O": 73, "Si": 6, "Ta": 22, "Ti": 3}, "density_g_per_cm3": 6.265, "youngs_modulus_gpa": 96.172, "mean_coordination": 5.29, "mean_bond_length_angstrom": 1.904, "formation_energy_ev_per_atom": -3.051, "bulk_modulus_gpa": 68.759, "shear_modulus_gpa": 37.956, "failures": [], "structure_from_the_learned_potential": {"cubic_cell_side_angstrom": 11.357, "positions_angstrom": {"O": [[6.633, 4.822, 11.299], [7.495, 10.92, 1.209], [10.556, 6.972, 5.614], [9.415, 4.837, 11.06], [7.541, 9.212, 10.719], [9.316, 3.087, 9.017], [0.249, 6.572, 0.413], [3.456, 7.175, 6.7], [2.727, 3.617, 2.696], [6.961, 10.828, 8.666], [0.047, 8.522, 7.85], [5.576, 9.347, 4.079], [9.272, 5.076, 4.357], [1.86, 0.107, 1.041], [10.037, 9.485, 0.877], [0.222, 11.107, 4.986], [3.442, 9.841, 11.238], [6.296, 7.576, 7.348], [8.266, 2.543, 0.656], [5.04, 5.048, 6.522], [11.319, 10.757, 10.168], [4.029, 4.945, 0.709], [8.708, 0.588, 10.312], [0.601, 3.681, 4.268], [0.235, 4.66, 9.582], [7.514, 4.698, 8.705], [2.322, 10.06, 3.635], [4.229, 11.102, 1.847], [1.967, 0.824, 6.908], [9.167, 7.387, 1.706], [10.763, 1.357, 0.242], [4.295, 6.326, 3.999], [3.784, 2.361, 0.67], [8.817, 3.004, 6.23], [9.676, 0.239, 7.907], [2.021, 9.501, 6.299], [2.188, 1.487, 4.243], [10.939, 8.915, 3.45], [2.737, 0.856, 9.927], [10.433, 0.255, 2.449], [4.986, 9.259, 9.2], [6.705, 2.472, 9.606], [6.512, 6.933, 9.735], [6.594, 10.229, 6.163], [8.823, 0.356, 5.249], [8.772, 2.147, 3.409], [1.644, 3.928, 0.349], [4.79, 5.163, 9.133], [1.108, 9.093, 1.261], [2.138, 3.737, 7.992], [3.927, 8.169, 2.271], [4.132, 11.096, 5.417], [9.429, 9.444, 5.849], [9.515, 6.261, 8.04], [0.1, 6.306, 2.968], [6.304, 0.768, 4.37], [1.348, 6.269, 7.916], [7.693, 5.393, 6.402], [4.103, 7.352, 10.844], [11.06, 4.41, 6.999], [0.463, 1.874, 8.958], [5.441, 0.431, 10.511], [3.078, 3.786, 5.22], [1.606, 5.98, 5.205], [8.426, 9.643, 3.218], [2.512, 8.668, 9.125], [10.676, 3.655, 1.647], [4.304, 1.784, 8.063], [7.036, 1.343, 6.914], [6.533, 7.961, 1.735], [6.912, 6.492, 4.078], [6.943, 3.772, 4.503], [8.449, 8.964, 7.99]], "Si": [[5.632, 10.752, 4.975], [3.047, 3.747, 1.13], [7.691, 5.223, 4.756], [3.768, 8.732, 10.135], [0.882, 4.766, 8.104], [2.125, 3.086, 4.106]], "Ta": [[2.258, 1.855, 8.373], [10.974, 7.811, 1.841], [11.207, 5.433, 4.573], [8.303, 10.746, 6.917], [11.313, 4.791, 0.066], [5.994, 1.232, 8.5], [7.66, 2.039, 4.94], [2.914, 9.697, 1.94], [9.705, 2.102, 1.753], [9.902, 7.827, 7.119], [2.193, 11.166, 5.24], [10.078, 10.431, 4.161], [8.113, 9.075, 1.498], [9.164, 4.263, 7.56], [0.07, 10.915, 0.668], [1.956, 8.057, 7.481], [3.479, 5.643, 5.499], [6.136, 5.768, 7.847], [6.742, 8.61, 8.961], [7.938, 3.789, 10.534], [3.768, 0.574, 0.145], [5.536, 7.676, 3.298]], "Ti": [[5.064, 5.778, 10.794], [7.277, 11.101, 10.803], [10.377, 0.861, 9.473]]}}, "structure_relaxed_by_dft": {"cubic_cell_side_angstrom": 11.312, "positions_angstrom": {"O": [[6.594, 4.837, 0.011], [7.436, 10.832, 1.245], [10.528, 6.949, 5.589], [9.375, 4.834, 11.029], [7.485, 9.157, 10.69], [9.287, 3.011, 9.034], [0.281, 6.566, 0.358], [3.496, 7.09, 6.763], [2.709, 3.632, 2.7], [6.935, 10.777, 8.628], [0.038, 8.514, 7.818], [5.563, 9.304, 4.018], [9.238, 5.063, 4.333], [1.859, 0.13, 1.019], [9.999, 9.427, 0.846], [0.204, 11.05, 4.965], [3.45, 9.833, 11.162], [6.318, 7.534, 7.306], [8.219, 2.555, 0.718], [5.06, 4.973, 6.522], [11.225, 10.79, 10.094], [4.035, 5.011, 0.796], [8.638, 0.583, 10.313], [0.595, 3.642, 4.277], [0.196, 4.575, 9.528], [7.531, 4.7, 8.723], [2.296, 10.004, 3.574], [4.228, 11.055, 1.832], [1.976, 0.778, 6.869], [9.16, 7.309, 1.667], [10.716, 1.408, 0.235], [4.257, 6.283, 4.017], [3.818, 2.408, 0.679], [8.788, 2.983, 6.227], [9.593, 0.317, 7.871], [2.01, 9.393, 6.173], [2.163, 1.455, 4.172], [10.91, 8.854, 3.421], [2.708, 0.896, 9.891], [10.374, 0.24, 2.425], [4.948, 9.246, 9.101], [6.67, 2.503, 9.567], [6.458, 6.913, 9.705], [6.557, 10.171, 6.138], [8.776, 0.339, 5.206], [8.775, 2.174, 3.435], [1.682, 3.942, 0.322], [4.792, 5.083, 9.149], [1.109, 9.071, 1.189], [2.169, 3.751, 7.943], [3.905, 8.089, 2.219], [4.106, 11.031, 5.377], [9.385, 9.402, 5.825], [9.517, 6.219, 8.036], [0.159, 6.271, 2.95], [6.281, 0.757, 4.331], [1.329, 6.255, 7.957], [7.693, 5.363, 6.413], [3.991, 7.323, 10.696], [11.031, 4.383, 6.95], [0.458, 1.896, 8.866], [5.405, 0.451, 10.453], [3.079, 3.717, 5.228], [1.604, 5.94, 5.264], [8.393, 9.532, 3.198], [2.449, 8.74, 9.028], [10.661, 3.69, 1.669], [4.29, 1.771, 8.012], [7.008, 1.33, 6.874], [6.508, 7.846, 1.699], [6.882, 6.469, 4.095], [6.898, 3.757, 4.497], [8.438, 8.952, 7.986]], "Si": [[5.607, 10.693, 4.935], [3.063, 3.784, 1.148], [7.661, 5.196, 4.759], [3.712, 8.738, 10.027], [0.883, 4.738, 8.076], [2.118, 3.058, 4.094]], "Ta": [[2.264, 1.856, 8.312], [10.968, 7.773, 1.809], [11.162, 5.402, 4.561], [8.261, 10.71, 6.892], [11.283, 4.775, 0.064], [5.972, 1.228, 8.48], [7.622, 2.026, 4.936], [2.912, 9.637, 1.891], [9.693, 2.122, 1.779], [9.856, 7.794, 7.101], [2.166, 11.103, 5.189], [10.014, 10.366, 4.13], [8.081, 8.969, 1.463], [9.153, 4.229, 7.569], [0.053, 10.886, 0.628], [1.938, 8.006, 7.414], [3.482, 5.572, 5.531], [6.129, 5.732, 7.856], [6.707, 8.596, 8.905], [7.881, 3.791, 10.555], [3.734, 0.618, 0.167], [5.501, 7.61, 3.274]], "Ti": [[5.029, 5.793, 10.771], [7.211, 11.058, 10.814], [10.278, 0.992, 9.417]]}}, "run_times": ["melt and quench on the learned potential PET-MAD-S 1.6 (with VASP's single points, to correct its pressure), 6 runs (97 to 104 atoms): 7,123 to 11,024 s each on 4 vCPUs (AMD EPYC).", "r²SCAN+rVV10 relaxation in VASP, 6 runs (97 to 104 atoms): 714 to 3,925 s each on 16 vCPUs (AMD EPYC).", "r²SCAN response to a field in VASP, 4 runs (97 to 104 atoms): 2,744 to 3,078 s each on 16 vCPUs (AMD EPYC).", "r²SCAN response to a field in VASP (again, by damped steps, as the Born charges had missed their sum rule), 2 runs (97 atoms): 3,798 to 6,361 s each on 16 vCPUs (AMD EPYC).", "r²SCAN+rVV10 force constants in VASP, 4 runs (97 to 104 atoms): 510 to 1,220 s each on 16 vCPUs (AMD EPYC, Intel Xeon).", "r²SCAN+rVV10 elastic constants in VASP, 6 runs (97 to 104 atoms): 1,099 to 1,867 s each on 16 vCPUs (AMD EPYC).", "HSE06 levels in VASP, 4 runs (97 to 104 atoms): 201 to 506 s each on 16 vCPUs (AMD EPYC, Intel Xeon).", "r²SCAN optical spectrum in VASP, 4 runs (97 to 104 atoms): 913 to 1,314 s each on 16 vCPUs (AMD EPYC)."]}